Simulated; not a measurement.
{"title": "Diffusion of Cu through CoSi₂, by Co vacancies", "series": ["Cu in silicides, on a metal's site", "Guests in CoSi₂, on the Co site"], "method": "Plane-wave PAW DFT in our DFT code, in a neutral periodic cell of the ideal crystal, of fixed size, at 0 K, with no zero-point energy or spin–orbit coupling. The learned potential PET-OMat-S 1.0 proposed starting structures, and gives none of the values. r²SCAN relaxed them with quicker settings: a 2×2×2 k-mesh, a smearing of 0.2 eV, coarser grids, larger cores for a host's late metals, and plane waves that fade out around 390 eV. r²SCAN's energies are single points at those structures, on a 5×5×5 mesh (interpolated from a coarser one) with that cutoff at 510 eV and a search for lower electronic and magnetic states, and are extrapolated from a smearing of 0.1 eV to none. PBEsol, RPBE and optB86b-vdW gave single points on the coarse mesh, with spin only where r²SCAN has moments and with those structures stretched to each one's own lattice, and take r²SCAN's correction for the mesh.", "search": "The potential found 28 forms and tried 176 paths between them. r²SCAN then made 16 relaxations, screened the saddles that could matter by single points, and made 5 climbing-image elastic bands, from bent starts. No saddle's vibrations were calculated. The search allows one vacancy, within 6.8 Å of the guest, and at most one host atom on a wrong site, so it leaves out clusters of vacancies. This is diffusion through the perfect lattice, while in a real film grain boundaries are often much faster.", "definitions": "The migration barrier is the highest saddle of the lowest path found on which the guest can travel without end, over the defect's lowest form. The pair has to travel as a whole, so the vacancy must also get round the guest, or leave it and come back. A binding energy is positive where the two attract. The activation energies are the highest saddle over the lone guest on its site, with and without the cost of making the vacancy, and hold at low temperature while few guests are paired. But where a vacancy costs less than the binding energy, most guests on these sites are paired in equilibrium, so the one with equilibrium vacancies counts from the pair, and equals the migration barrier. Clusters aren't allowed for. A guest that prefers another sort of site has to pay that difference too. A removed host atom goes to a reservoir at either of two limits. Each is where the host meets that pure element (hexagonal close-packed Co; diamond-cubic Si) or, if that comes first, where the other element's vacancies cost nothing. Each method has its own limits, which are named as in r²SCAN. These are outer bounds, which ignore antisites, the host's other compounds and any that the guest would form. A relaxation volume is by how much the defect would swell a free crystal, and directions are on the conventional cell's three axes.", "known_errors": "Against measurements, the main method's activation energies with equilibrium vacancies, taken at a pure element's chemical potential or midway between the two and not at these records' narrower limits, were 51% off on average (2.25 eV, and at worst 101% too high, for Mo in MoSi₂) for 10 cases in TiC, ZrC, NbC, NiAl, MoSi₂, TiSi₂, CoSi₂ and TiN, and 9 were too high. That misses our mark for the values. The other functionals erred alike. The cell's size and the search's limits explain a part. The rest, which wasn't tested, is probably that real samples are off stoichiometry, and diffuse by clusters of defects or along boundaries. So diffusion in a real film may be many decades faster. The barrier wasn't checked apart from the other terms. In tests, a final mesh 1.6 times as dense moved 9 barriers by 0.01 eV on average (0.4% of their size, and 0.03 eV at most), and 21 vacancies' formation energies by 0.03 eV on average (1.4% of their size, and 0.13 eV at most). Cells of twice the size moved 14 barriers by 0.09 eV on average (3.0% of their size, and 0.39 eV at most), and 12 vacancies' formation energies by 0.07 eV on average (2.3% of their size, and 0.29 eV at most). VASP in our DFT code's place moved 7 barriers by 0.01 eV on average (0.3% of their size, and 0.02 eV at most), and 4 vacancies' formation energies by 0.01 eV on average (0.3% of their size, and 0.02 eV at most). The search can miss a lower path or form. Of 53 routes that a test searched again, twice as hard and with other potentials, 4 ended with a saddle or a resting form over 0.1 eV lower, and 2 with one that much higher, by up to 23% of the barrier. Binding energies are less sure in proportion. The denser mesh moved 7 of them by 0.03 eV on average (9% of their size, and 0.06 eV at most), and the larger cells moved 10 by 0.04 eV (10%, and 0.14 eV at most).", "doubts": ["Some of these results are doubtful; see the notes after them."], "host": {"name": "CoSi₂", "structure": "fluorite", "space_group": "Fm-3m (225)", "r²SCAN lattice constants, Å": [5.316, 5.316, 5.316], "r²SCAN bulk modulus, GPa": 197, "supercell": "192 sites, at least 15.04 Å from their images", "formation energy, eV per atom": {"r²SCAN": -0.41, "PBEsol": -0.58, "RPBE": -0.41, "optB86b-vdW": -0.45}, "r²SCAN mean Bader charges, e": {"Co": -1.16, "Si": 0.58}, "r²SCAN chemical potentials, in eV from the pure elements'": {"Co-rich": {"Co": 0.0, "Si": -0.62}, "Si-rich": {"Co": -1.23, "Si": 0.0}}}, "values": {"migration barrier, eV": {"r²SCAN": 2.7, "PBEsol": 2.67, "RPBE": 2.43, "optB86b-vdW": 2.53}, "vacancy's formation energy, eV": {"against pure Co": {"r²SCAN": 2.06, "PBEsol": 2.29, "RPBE": 2.05, "optB86b-vdW": 2.11}, "Co-rich": {"r²SCAN": 2.06, "PBEsol": 2.29, "RPBE": 2.05, "optB86b-vdW": 2.11}, "Si-rich": {"r²SCAN": 0.83, "PBEsol": 0.55, "RPBE": 0.81, "optB86b-vdW": 0.77}}, "activation energy with equilibrium vacancies, eV": {"Co-rich": {"r²SCAN": 4.79, "PBEsol": 4.98, "RPBE": 4.5, "optB86b-vdW": 4.65}, "Si-rich": {"r²SCAN": 3.56, "PBEsol": 3.24, "RPBE": 3.26, "optB86b-vdW": 3.31}}, "binding energy of the lowest pair, eV": {"r²SCAN": -0.02, "PBEsol": -0.02, "RPBE": -0.02, "optB86b-vdW": -0.02}, "activation energy at a fixed concentration of vacancies, eV": {"r²SCAN": 2.72, "PBEsol": 2.69, "RPBE": 2.45, "optB86b-vdW": 2.54}, "r²SCAN binding energy of a pair 6.51 Å apart, eV": -0.02, "the path's highest hop that moves the guest": {"in which": "an atom of Si moves 2.07 Å and the guest moves 1.94 Å", "its top over the lowest pair, eV": {"r²SCAN": 1.42, "PBEsol": 1.4, "RPBE": 1.09, "optB86b-vdW": 1.27}}, "directions": "That barrier is for travel in all three dimensions.", "agreement": "r²SCAN, PBEsol, RPBE and optB86b-vdW put the migration barrier from 2.43 to 2.70 eV, a spread of 10% of r²SCAN's value."}, "rates": {"about": "Each is log₁₀ of a rate in s⁻¹, as ν exp(−E/kT) with that functional's energy. ν is 5.7 THz, the frequency in a sine-shaped well of the limiting hop's r²SCAN height, length and mass. That leaves out the entropy and the number of equivalent hops, which can add two or more decades, and an error of 0.1 eV is 0.75 decades at 400 °C.", "one pair's passages over the highest saddle": {"100 °C": {"r²SCAN": -23.8, "PBEsol": -23.3, "RPBE": -20.0, "optB86b-vdW": -21.4}, "400 °C": {"r²SCAN": -7.5, "PBEsol": -7.2, "RPBE": -5.4, "optB86b-vdW": -6.2}, "800 °C": {"r²SCAN": 0.1, "PBEsol": 0.2, "RPBE": 1.4, "optB86b-vdW": 0.9}}}, "the lowest form, in r²SCAN": {"form": "The guest is on a site of Co, 0.0 Å from its centre. Empty site: Co (6.5 Å from the guest).", "guest's nearest atoms' distances, Å": {"Si": [2.36, 2.37, 2.38, 2.38, 2.38, 2.38, 2.38, 2.38]}, "guest's Bader charge, e": -0.86, "guest's Bader volume, Å³": 13.6, "guest's moment, μB": 0.0, "relaxation volume, Å³": -0.7, "atoms around the guest (x y z from it, Å)": "Si 1.37 1.37 1.36; Si -1.37 -1.37 1.37; Si -1.37 -1.37 -1.38; Si -1.37 1.37 -1.38; Si 1.37 -1.37 -1.38; Si 1.37 1.37 -1.38; Si -1.36 1.38 1.38; Si 1.38 -1.36 1.38"}, "the highest saddle, in r²SCAN": {"on a hop in which": "an atom of Co moves 2.56 Å", "that atom's nearest atoms' distances, Å": {"Si": [2.14, 2.14, 2.18, 2.18], "Co": [2.74, 2.76, 2.77]}, "guest's nearest atoms' distances, Å": {"Si": [2.36, 2.38, 2.38, 2.38, 2.38, 2.38, 2.39, 2.4]}, "guest's Bader charge, e": -0.77, "guest's Bader volume, Å³": 13.4, "guest's moment, μB": 0.0, "relaxation volume, Å³": 5.7, "atoms around the guest (x y z from it, Å)": "Si 1.30 1.39 1.40; Si -1.37 -1.42 1.32; Si -1.30 1.40 1.42; Si -1.36 1.36 -1.40; Si 1.40 -1.39 1.34; Si 1.38 1.35 -1.40; Si -1.37 -1.38 -1.39; Si 1.40 -1.36 -1.39"}, "path": {"about": "Energies here are r²SCAN's with the quicker settings, over form A, which is the lowest with the final ones. These hops can be repeated without end, and each round advances the guest by 1.88 Å along [1 -1 0] on average.", "forms": {"A": {"energy, eV": 0.0, "form": "The guest is on a site of Co, 0.0 Å from its centre. Empty site: Co (6.5 Å from the guest)."}, "B": {"energy, eV": 1.36, "form": "The guest is on a site of Co, 0.01 Å from its centre. Empty or shared sites: Co (3.8 Å from the guest), Co (6.5 Å from the guest). An atom of Co (5.9 Å from the guest) lies off the sites, 2.27 Å from an atom of Si."}, "C": {"energy, eV": 0.05, "form": "The guest is on a site of Co, 0.01 Å from its centre. Empty site: Co (3.8 Å from the guest)."}, "D": {"energy, eV": 1.22, "form": "The guest is on a site of Si, 0.36 Å from its centre. Empty or shared site: Co (1.9 Å from the guest). An atom of Si (2.4 Å from the guest) stands on a site of Co."}}, "hops": [{"from": "A", "to": "B", "in which": "an atom of Co moves 2.56 Å", "top, eV": 2.64}, {"from": "B", "to": "C", "in which": "an atom of Co moves 2.58 Å", "top, eV": 2.61}, {"from": "C", "to": "D", "in which": "an atom of Si moves 2.07 Å and the guest moves 1.94 Å", "top, eV": 1.38}, {"from": "D", "to": "D", "in which": "an atom of Si moves 2.11 Å and an atom of Si moves 2.11 Å", "top, eV": 2.17}, {"from": "D", "to": "C", "in which": "an atom of Si moves 2.07 Å and the guest moves 1.94 Å", "top, eV": 1.38}, {"from": "C", "to": "B", "in which": "an atom of Co moves 2.58 Å", "top, eV": 2.61}, {"from": "B", "to": "A", "in which": "an atom of Co moves 2.56 Å", "top, eV": 2.64}]}, "notes_on_the_results": {"doubts": ["A host atom's hop limits the path, and atoms can take wrong sites well under its top. Cycles with two host atoms on wrong sites weren't tried, so the barrier is an upper bound."]}, "run_times": ["r²SCAN relaxation of the perfect supercell, in our DFT code (192 atoms): 121 s on 16 vCPUs (AMD EPYC).", "r²SCAN single points at the full cutoff, on the fine mesh with a search for lower electronic states, and on the coarse mesh, in our DFT code, 8 runs (191 to 192 atoms): 898 to 1,354 s each on 32 vCPUs (AMD EPYC).", "single points in PBEsol, RPBE, optB86b-vdW, in our DFT code, 4 runs (191 to 192 atoms): 211 to 1,260 s each on 8 vCPUs (AMD EPYC).", "relaxations of a reference crystal or molecule in each functional, in our DFT code, 8 runs (1 to 8 atoms): 6 to 29 s each on 8 vCPUs (AMD EPYC).", "a search for forms and paths with the learned potential PET-OMat-S 1.0, which only proposes structures (191 atoms): 3,499 s on 8 vCPUs (AMD EPYC).", "a stretch of the search for the lowest path, which is many r²SCAN relaxations and elastic bands, in our DFT code, 2 runs (191 atoms): 84 to 2,895 s each on 16 vCPUs (AMD EPYC, Intel Xeon).", "a search for single sites' forms with the learned potential PET-OMat-S 1.0, which only proposes structures, 2 runs (191 to 192 atoms): 57 to 901 s each on 4 vCPUs (AMD EPYC, Intel Xeon).", "r²SCAN relaxations of one site, in our DFT code, 2 runs (191 to 192 atoms): 93 to 95 s each on 8 vCPUs (AMD EPYC)."]}